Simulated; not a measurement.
{"formula": "Rb2TcBr6", "space_group": "Fm-3m", "property": "magnetic ordering temperature, exchange couplings and magnons", "method": {"name": "r²SCAN+rVV10 fit to collinear orders' energies, with a classical Monte Carlo", "program": "The DFT code and UppASD 6.0.2", "known_error": "On insulators in our tests, it came within a quarter of the measured ordering temperature for 8 of 17, and was mostly too high."}, "notes": ["The couplings are from the energies of collinear orders, with the relaxed crystal held. 8 runs were made, in cells of up to 36 atoms. The k-meshes have 9 to 27 points.", "The Curie–Weiss temperature is much rougher than an ordering temperature, and can have the wrong sign where couplings compete.", "A coupling's neighbours are the number of such pairs that an atom of its first site has, on average.", "With the same couplings, quantum spins S would have mean-field and Curie–Weiss temperatures (S + 1)/S times as large as these classical ones.", "The remaining notes are on the crystal's structure and ground state.", "Without a U, the gap in r²SCAN+rVV10 of a compound with moments on an open d shell can be several times too narrow.", "r²SCAN+rVV10 can choose the wrong magnetic order, or give one to a crystal that really has none."], "caution": "Some of these results are doubtful; see the notes after them.", "structure": {"cell": {"a": 10.409}, "sites": [["Rb", "8c", 0.25, 0.25, 0.25], ["Tc", "4a", 0, 0, 0], ["Br", "24e", 0.242, 0, 0]], "relaxed_in": "r²SCAN+rVV10", "starting_structure": "a calculated one, made by putting other elements into a structure from the Materials Project or the Crystallography Open Database and relaxing it with the learned potential PET-OMat"}, "values": {"neel_temperature_K": null, "mean_field_temperature_K": 25, "curie_weiss_temperature_K": -74, "model_keeps_the_order": true, "magnon_bandwidth_meV": 8.5, "fastest_magnon_speed_km_per_s": 6.7, "mean_spins_with_what_they_induce_μB": {"Tc": 3.0}, "chief_couplings": [{"pair": "Tc–Tc", "distance_Å": 7.36, "neighbours": 12, "spins": "67% opposed", "J_meV": -1.59}]}, "ground_state": {"method": "r²SCAN+rVV10", "program": "dft", "energy_above_hull_meV_per_atom": 0, "magnetic_order": "antiferromagnetic"}, "notes_on_the_results": {"notes": ["They are fitted to E = −Σ J e·e over pairs of unit vectors, so a positive J favours parallel spins. There is 1 coupling, out to 7.4 Å, which takes in those of longer bonds. The fit misses the energies by 0.05 meV per spin, where those energies span 13 meV per spin.", "All of one atom's couplings add up to: Tc +6.35 meV. In such a sum each counts as positive where it favours this order. In the model, parallel spins lie 13 meV per spin above this order, with the structure held.", "In the model this order is stable against every small turn, so no spiral, canting or other order lies lower.", "In a classical Monte Carlo (UppASD) it orders at 8.1 K, against 25 K in mean field. In two directions or three the order has next to no stiffness against a slow twist, since its couplings are weak there, or cancel. The Monte Carlo's figure then rests on what little holds the order together, and on the shape of the sample that was simulated, so it isn't given as a value. Whether and where the real crystal orders would also depend on quantum fluctuations and on the anisotropy, which is left out.", "The magnons are from linear spin-wave theory without anisotropy. The long waves' speed in the slowest direction couldn't be settled."]}, "run_times": {"this_property": ["r²SCAN+rVV10 single point, 4 runs (18 atoms, spin-polarised): from 17 s (3×3×3 k-mesh) to 19 s (25 k-points) on 4 vCPUs (Intel Xeon), summing to 70 s.", "r²SCAN+rVV10 single point, 4 runs (36 atoms, spin-polarised): from 14 s (9 k-points) to 30 s (18 k-points) on 16 vCPUs (Intel Xeon), summing to 94 s.", "UppASD, classical Heisenberg Monte Carlo temperature scan with the model's ground state and spin waves (2 spins and 12 couplings per cell, supercells of some thousands of spins): 32 s on 16 vCPUs (AMD EPYC).", "Together these used 38 vCPU-minutes."]}}